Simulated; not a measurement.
{"formula": "CoCrO3", "space_group": "R-3", "property": "orbital make-up of the electronic states", "method": {"name": "r²SCAN+U (U = 2.3 eV on Co and 1 eV on Cr), with Löwdin's projections of the states", "program": "our DFT code", "known_error": "In our tests on eleven compounds of Cr to Ni, VASP's U, which acts on other orbitals than our DFT code's, gave the d states 1 to 9 points more of the valence edge, in one made the lowest empty state another band's, and moved the d states' centre up by up to 0.4 eV and the anion's p down by up to 0.6 in the five where those were compared, while another choice of orbitals often changes a share by 10 to 60% of itself."}, "notes": ["Our DFT code projects the states on free atoms' orbitals, made orthogonal by Löwdin's method, and our own script averages over energy, so counts and shares are approximate.", "A shell's centre is the mean energy of the middle 80% of its filled states, over all its element's atoms, and its marks are the means around their 10% and 90% points. Its count includes its share of the bonds, so a formally empty shell has one too.", "What a shell has below the lowest energy that is counted, as in the 2s bands of N, O and F, is left out, so its count can be short.", "Energies are from the valence-band top, and states are counted down to −12 eV. A shell may have gaps between its marks, so its centre is a mean and needn't be a level. Weight in a distant band can pull a mark far out, and the centre too.", "The U lowers the filled states of the shell that it acts on and raises the empty ones, so these figures depend on its size.", "The shares of the highest filled and the lowest empty state are means over any states that are degenerate with them. Those within 0.3 eV can differ, since a flatter band nearby can outweigh that state.", "The rest of the states lies in shells that aren't named, such as most elements' outer s, or in no orbital, as between the atoms. Most metals' empty p shells aren't projected on, so their neighbours' counts and shares take in part of that weight.", "The remaining notes are on the crystal's structure and ground state.", "In our tests on oxides, the gap in r²SCAN with a U missed measured ones by 0.5 eV on average, and was about as often too wide as too narrow.", "r²SCAN+U can choose the wrong magnetic order, or give one to a crystal that really has none."], "values": {"filled_shells": {"Co 3d": {"electrons_per_atom": 7.1, "centre_eV": -2.51, "lower_mark_eV": -5.6, "upper_mark_eV": -0.9}, "Cr 3d": {"electrons_per_atom": 4.1, "centre_eV": -2.2, "lower_mark_eV": -5.8, "upper_mark_eV": -0.2}, "O 2p": {"electrons_per_atom": 5.0, "centre_eV": -3.82, "lower_mark_eV": -6.2, "upper_mark_eV": -1.1}}, "shares_within_0.3_eV_of_the_valence_band_top_percent": {"Cr 3d": 51, "O 2p": 34, "Co 3d": 11, "the rest": 3}, "shares_within_0.3_eV_of_the_conduction_band_bottom_percent": {"Co 3d": 60, "O 2p": 18, "Cr 3d": 16, "the rest": 6}, "shares_of_the_highest_filled_state_percent": {"Cr 3d": 49, "O 2p": 33, "Co 3d": 14, "the rest": 4}, "shares_of_the_lowest_empty_state_percent": {"Co 3d": 61, "Cr 3d": 20, "O 2p": 10, "the rest": 9}}, "structure": {"cell": {"a": 4.857, "c": 13.378}, "sites": [["Co", "6c", 0, 0, 0.1559], ["Cr", "6c", 0, 0, 0.3501], ["O", "18f", 0.007, 0.3087, 0.7523]], "relaxed_in": "r²SCAN+U (U = 2.3 eV on Co and 1 eV on Cr)", "starting_structure": "a calculated one from the Open Quantum Materials Database"}, "ground_state": {"method": "r²SCAN+U", "program": "our DFT code", "energy_above_hull_meV_per_atom": 61, "magnetic_order": "antiferromagnetic"}, "run_times": {"this_property": ["Our DFT code, r²SCAN+U single point with density of states (10 atoms, 6×6×6 k-mesh, 14×14×14 k-mesh for the density of states, spin-polarised): 65 s on 16 vCPUs (AMD EPYC)."]}}